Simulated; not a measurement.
{"formula": "CuSnAsS4", "space_group": "Imma", "property": "band gap", "method": {"name": "HSE06, without phonons or spin–orbit coupling, but for the values that name the coupling", "program": "dft", "known_error": "In our tests on 80 compounds of Cu or Ag, HSE06 missed the measured gap by 0.35 eV on average, and was usually too narrow."}, "notes": ["HSE06's band edges were sought on its k-mesh, at points where the ground state's bands lie at or near their edges, and where its own levels pointed to a narrower gap. So a place that symmetry doesn't fix is usually taken from those bands, and is only rough.", "The change that spin–orbit coupling makes to the gap is from HSE06 made self-consistent with it.", "Coordinates of k are in the reciprocal axes of the conventional cell."], "values": {"band_gap_eV": 0.66, "gap_type": "indirect", "valence_top_at": "near k = (0.31, 0.54, 0)", "conduction_bottom_at": "Γ", "least_direct_gap_eV": 1.31, "least_direct_gap_at": "Γ", "band_gap_with_spin_orbit_eV": 0.66, "least_direct_gap_with_spin_orbit_eV": 1.31}, "structure": {"cell": {"a": 7.319, "b": 7.501, "c": 10.314}, "sites": [["Cu", "4e", 0, 0.25, 0.634], ["Sn", "4a", 0, 0, 0], ["As", "4c", 0.25, 0.25, 0.25], ["S", "8h", 0, 0.0071, 0.2481], ["S", "8i", 0.2452, 0.25, 0.9989]], "relaxed_in": "r²SCAN", "starting_structure": "a calculated one from the Alexandria database"}, "ground_state": {"method": "r²SCAN", "program": "dft", "energy_above_hull_meV_per_atom": 60, "band_gap_eV": 0.29, "band_gap_with_spin_orbit_eV": 0.3, "magnetic_order": "none"}, "run_times": {"this_property": ["HSE06 single point with band energies, 2 runs (14 atoms, bands at 1 k-point): 16 s (16 k-points) and 57 s (4×4×4 k-mesh) on 16 vCPUs (AMD EPYC).", "HSE06 single point (14 atoms, 4×4×4 k-mesh): 83 s on 16 vCPUs (AMD EPYC).", "HSE06+SOC single point with band energies (14 atoms, 16 k-points, bands at 1 k-point): 2.3 min on 16 vCPUs (AMD EPYC).", "Together these used 79 vCPU-minutes."]}}